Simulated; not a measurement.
{"formula": "AuGeAs", "space_group": "C2", "property": "spin–orbit splittings at the band edges", "method": {"name": "r²SCAN with spin–orbit coupling", "program": "dft", "known_error": "In our tests on 11 semiconductors with no atom heavier than tellurium, r²SCAN's split-off energies were typically 5% under the measured ones (in Carrier and Wei, arXiv:cond-mat/0403409), while its gaps are usually too narrow, and its spin splittings have had only one test against measurement (Sakano et al., arXiv:1205.3005)."}, "notes": ["The bands, and so the gap, were made self-consistent with spin–orbit coupling, with no atom moved.", "Coordinates of k are in the reciprocal axes of the conventional cell."], "caution": "The crystal's structure or ground state is in some doubt; see the notes after the results.", "values": {"r²SCAN_gap_without_the_coupling_eV": 0.26, "r²SCAN_gap_with_the_coupling_eV": 0.27, "valence_top_at": "near k = (0.6, 0, −0.33)", "conduction_bottom_at": "near k = (0.34, 0.44, −0.53)", "valence_spin_splitting_meV": 39, "conduction_spin_splitting_meV": 79}, "structure": {"cell": {"a": 7.51, "b": 6.267, "c": 6.338, "beta": 118.85}, "sites": [["Au", "4c", 0.2486, 0, 0.2468], ["Ge", "4c", 0.1858, 0.3693, 0.0791], ["As", "4c", 0.1853, 0.1255, 0.5851]], "relaxed_in": "r²SCAN", "starting_structure": "a calculated one from the Materials Project"}, "ground_state": {"method": "r²SCAN", "program": "dft", "energy_above_hull_meV_per_atom": 36, "magnetic_order": "none"}, "notes_on_the_results": {"notes": ["Without the coupling, neither edge is a threefold level that lies clear of the other bands, so no split-off energy is given.", "Spins at the valence edge: the band's two branches lie 39 meV apart, with their spins along [1 0 1]. The edge is a valley away from the k-points at which time reversal makes them meet, so it has no linear coefficient. Of such points the band comes nearest to the edge at the zone-boundary point k = (0.5, 0.5, −0.5), 221 meV lower, near which its branches part by 2αk, with α of 2.09 eV Å roughly along [0 3 −1], 0.57 roughly along [0 1 3], and next to nothing at right angles to both.", "Spins at the conduction edge: the band's two branches lie 79 meV apart. The edge lies 0.178 Å⁻¹ from the zone-boundary point k = (0.5, 0.5, −0.5), where time reversal makes them meet, and 182 meV lower than the band there. That is more than the splitting, so the edge has been moved by something else, and no linear coefficient describes it. Close to that point the band's branches part by 2αk, with α of 1.17 eV Å roughly along [1 3 1], 0.72 roughly along [1 0 −3], and next to nothing at right angles to both, which doesn't count as the edge's.", "The remaining notes are on the crystal's structure and ground state.", "The crystal lies 36 meV per atom above another structure of this formula, one from our own calculations in space group Cc.", "In r²SCAN, a gap as narrow as this crystal's is often half the real one, or less."]}, "run_times": {"this_property": ["r²SCAN+SOC single point with band energies (6 atoms, 120 k-points, with a search for the band edges over many further k-points): 19 s on 16 vCPUs (AMD EPYC)."]}}